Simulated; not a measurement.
{"formula": "ZnInSb", "space_group": "Pnma", "property": "optical response and colour of a metal", "method": {"name": "r²SCAN+rVV10", "program": "dft", "known_error": "In our tests on 21 metals, its reflectance near 633 nm missed the measured one by 4 percentage points in the median, but by 19 to 28 in copper, TiN and AuAl₂, and in an earlier test by 38 in VN."}, "notes": ["The spectrum is that of independent particles, without local fields or spin–orbit coupling. The free electrons' damping isn't calculated, but taken as 0.1 eV. The transitions between bands are smeared by 0.1 eV, and their lifetimes, which would smooth peaks and dips, are left out.", "A reflectance is a flat surface's at normal incidence, and the colour is that of its mirror reflection in daylight. They and ε are means over polarisations. The film is free-standing and has that mean ε, and the sunlight is AM1.5G. The sphere is far smaller than the wavelength, and a value for a range is a mean over photon energy."], "caution": "Some of these results are doubtful; see the notes after them.", "structure": {"cell": {"a": 8.863, "b": 4.566, "c": 7.258}, "sites": [["Zn", "4c", 0.1599, 0.25, 0.0851], ["In", "4c", 0.4633, 0.25, 0.8468], ["Sb", "4c", 0.3373, 0.25, 0.3826]], "relaxed_in": "r²SCAN+rVV10", "starting_structure": "a calculated one from the Alexandria database"}, "values": {"unscreened_plasma_energy_of_free_electrons_eV": null, "polarisation_of_plasmon_and_onset": "none, as they are those of the mean ε", "lowest_plasmon_eV": null, "interband_onset_eV": null, "reflectance_percent": {"450 nm": 74, "550 nm": 73, "633 nm": 68, "650 nm": 68}, "permittivity_at_633_nm": {"ε1": 1.1, "ε2": 53}, "interband_ε2": {"0.5 eV": 18, "0.75 eV": 40, "1 eV": 52, "1.25 eV": 52, "1.5 eV": 59, "2 eV": 53, "3 eV": 19, "5 eV": 3.8}, "colour_CIELAB": {"L*": 88, "a*": -2, "b*": -2, "C*": 3}, "sunlight_absorbed_by_an_opaque_piece_percent": 32, "daylight_through_a_10_nm_film_percent": 6, "width_of_hyperbolic_range_eV": 0.0, "absorption_of_a_small_sphere_in_water_um2_per_um3": {"400 to 700 nm": 6.3, "700 to 1350 nm": 1.7}, "mean_interband_ε2_from_800_to_2500_nm": 46}, "ground_state": {"method": "r²SCAN+rVV10", "program": "dft", "energy_above_hull_meV_per_atom": 134, "magnetic_order": "none"}, "notes_on_the_results": {"notes": ["In this method it is a semimetal, whose few free carriers depend on how the Fermi level is smeared. Their plasma energy comes out about 1.4 eV (1.1 along a, 1.4 along b and 1.7 along c), which is too rough to count as a value, and the plasmon gets none either.", "Up to 8 eV, the mean ε₂ of the transitions between bands has a local peak of 63 at 1.6 eV. It is already over 1 at 0.3 eV, the lowest energy that is looked at, so no onset is given.", "At 633 nm, by axis, ε is 7.5 + 48i along a, −12 + 47i along b and 7.9 + 63i along c. Depending on the polarisation, it reflects 65% along a, 71% along b and 69% along c, a contrast of 6 points.", "The absorption of a small sphere of it in water has no strong, clear peak between 0.5 and 5 eV, but rises to 77 μm² per μm³ by 5 eV. The sphere's plasmon needs ε₁ near −3.5 and a small ε₂.", "From 1.57 eV to 2.13 eV, ε₁ is negative for one polarisation and positive for another. But to count as hyperbolic it has to be larger in size than ε₂ in both, and no such range is 0.05 eV wide. Within that stretch it comes nearest at 1.84 eV, where ε is 5.0 + 51i along a, −13 + 54i along b and 16 + 65i along c."]}, "run_times": {"this_property": ["r²SCAN+rVV10 single point with independent-particle optics (12 atoms, 200 k-points, 100-point k-mesh for the optics, 163 bands, k·p interpolation between the k-points): 44 s on 16 vCPUs (Intel Xeon)."]}}